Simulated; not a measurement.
{"formula": "Mg8PtSi2", "space_group": "C2/m", "property": "relaxed structure and formation energy", "method": {"name": "r²SCAN", "program": "dft", "known_error": "On alloys and other crystals with few anions or none in our tests, it missed measured formation enthalpies by 0.05 eV per atom and volumes by 1.5% on average. Its competing phases and elements may have used any of our builds. Put on one zero, their energies agreed within 0.13 meV per atom in nine of ten, but about one magnetic run in fifty ended in another state."}, "notes": ["A learned potential took the relaxation's first steps, and DFT finished it. No distortion of lower symmetry was looked for, except any that an order of spins or orbitals brings, so the crystal may be unstable against one.", "The values with spin–orbit coupling rest on a further run, with no atom moved. All the others leave it out.", "The hull is built from a list of measured and predicted phases of these elements, in the same method. Most of those were relaxed by a learned potential and then loosely by DFT, which in a few left the potential's cell as it was.", "In our tests the cohesive energies of 22 transition metals missed by 0.4 eV per atom on average, and a compound carries its elements' errors in proportion.", "The states at the Fermi level are averaged over about 0.1 eV.", "A label such as Mg1 counts that element's sites, in the structure's order.", "The formation energy is relative to hcp Mg, fcc Pt and diamond Si.", "Our list of phases has no other structure of this formula, so none was compared."], "values": {"formation_energy_eV_per_atom": -0.247, "energy_above_hull_meV_per_atom": 89, "cohesive_energy_eV_per_atom": 2.86, "band_gap_eV": 0.0, "states_at_fermi_level_per_eV_per_atom": 0.21, "unenhanced_sommerfeld_coefficient_mJ_per_K2_per_mol_of_atoms": 0.49, "density_g_per_cm3": 3.49, "volume_Å3_per_atom": 19.29, "magnetic_order": "none", "formation_energy_with_spin_orbit_eV_per_atom": -0.242, "band_gap_with_spin_orbit_eV": 0.0, "states_at_fermi_level_with_spin_orbit_per_eV_per_atom": 0.21, "dimensions_of_bonding": 3, "is_polar": false, "nearest_neighbours_Å": {"Mg–Pt": 2.69, "Mg–Si": 2.71}, "neighbours": {"Mg1": "1 Pt at 2.69 Å, 2 Si at 2.76 Å and 7 Mg at 2.94 to 3.31 Å", "Mg2": "1 Pt at 2.74 Å, 3 Si (1 at 2.74 and 2 at 2.87 Å) and 8 Mg at 2.96 to 3.38 Å", "Mg3": "3 Si (1 at 2.71 and 2 at 2.98 Å) and 8 Mg at 3.06 to 3.24 Å", "Mg4": "2 Pt at 2.69 Å, 1 Si at 2.79 Å and 7 Mg at 2.94 to 3.24 Å", "Pt": "8 Mg (6 at 2.69 and 2 at 2.74 Å) [distorted cube]", "Si": "9 Mg at 2.71 to 2.98 Å [1 more Mg at 3.56 Å]"}, "lowest_mixture_of_other_formulas": [{"formula": "Mg2Si", "space_group": "Fm-3m", "share_of_atoms": 0.545, "formation_energy_eV_per_atom": -0.204, "structure_is_from": "the Materials Project"}, {"formula": "Mg3Pt", "space_group": "P6_3cm", "share_of_atoms": 0.364, "formation_energy_eV_per_atom": -0.62, "structure_is_from": "the Materials Project"}, {"formula": "Mg", "share_of_atoms": 0.091}], "energy_above_that_mixture_meV_per_atom": 89}, "structure": {"cell": {"a": 15.771, "b": 4.428, "c": 6.605, "beta": 113.05}, "sites": [["Mg", "4i", 0.0922, 0, 0.4391], ["Mg", "4i", 0.1628, 0, 0.9425], ["Mg", "4i", 0.3109, 0, 0.718], ["Mg", "4i", 0.4726, 0, 0.1986], ["Pt", "2a", 0, 0, 0], ["Si", "4i", 0.321, 0, 0.3172]], "relaxed_in": "r²SCAN", "before_relaxation": {"source": "a calculated one from the Alexandria database", "space_group": "C2/m", "cell": {"a": 15.688, "b": 4.527, "c": 6.589, "beta": 112.79}, "sites": [["Mg", "4i", 0.0941, 0, 0.4388], ["Mg", "4i", 0.163, 0, 0.943], ["Mg", "4i", 0.3102, 0, 0.7204], ["Mg", "4i", 0.474, 0, 0.2007], ["Pt", "2a", 0, 0, 0], ["Si", "4i", 0.3213, 0, 0.3173]]}}, "notes_on_the_results": {"notes": ["No moments survive from a start with parallel spins."]}, "run_times": {"relaxation_and_ground_state": ["The learned potential PET-MAD, first guess at the structure, which DFT may not use (11 atoms): 11 s on 4 vCPUs (Intel Xeon).", "r²SCAN single point, 2 runs (11 atoms): 7 s (160 k-points, light settings) and 12 s (48 k-points, spin-polarised) on 4 vCPUs (AMD EPYC).", "r²SCAN single point, 2 runs (11 atoms): 8 s (160 k-points, spin-polarised, light settings) and 10 s (450 k-points) on 16 vCPUs (AMD EPYC).", "r²SCAN relaxation (11 atoms, 200 k-points, 5 steps): 12 s on 16 vCPUs (Intel Xeon).", "r²SCAN single point with band energies (11 atoms, 243 k-points, bands at 296 k-points): 9 s on 16 vCPUs (AMD EPYC).", "r²SCAN single point with density of states (11 atoms, 135 k-points, 1,080-point k-mesh for the density of states): 13 s on 16 vCPUs (AMD EPYC).", "r²SCAN+SOC single point with density of states (11 atoms, 135 k-points, 1,080-point k-mesh for the density of states): 24 s on 16 vCPUs (AMD EPYC).", "Together these used 22 vCPU-minutes."]}}